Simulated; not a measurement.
{"formula": "Y4NiSeS2", "space_group": "P2/m", "property": "Bader charges", "method": {"name": "r²SCAN, with Bader's analysis of the density", "program": "our DFT code", "known_error": "In our tests on over 100 crystals, our DFT code's and VASP's mean charges of an element differed by 0.01 e in the median, and by about 0.3 e at most, in perchlorates, where our DFT code's match a calculation with all the electrons."}, "notes": ["Sites are numbered by element in the order of the structure's list, and are given only where an element's atoms differ by 0.05 e or more.", "A Bader charge is not an oxidation state: in a salt it's usually smaller, and in an alloy it also counts how the atoms share the space.", "Our own script averages the atoms' charges, and gives any maximum of the density on a bond between two like atoms of a non-metal or metalloid to those atoms.", "Electrons between the atoms, as in an electride, count as an atom's unless the density has a maximum there."], "values": {"mean_charges_e": {"Y": 1.71, "Ni": -2.05, "Se": -1.56, "S": -1.61}, "charges_of_unlike_sites_e": {"Y1": 1.74, "Y2": 1.68, "S1": -1.66, "S2": -1.55}, "mean_basin_volumes_Å3": {"Y": 15.8, "Ni": 28.6, "Se": 30.2, "S": 27.9}}, "structure": {"cell": {"a": 6.933, "b": 3.888, "c": 6.97, "beta": 108.88}, "sites": [["Y", "2m", 0.2538, 0, 0.7637], ["Y", "2n", 0.2392, 0.5, 0.232], ["Ni", "1a", 0, 0, 0], ["Se", "1f", 0, 0.5, 0.5], ["S", "1e", 0.5, 0.5, 0], ["S", "1g", 0.5, 0, 0.5]], "relaxed_in": "r²SCAN", "starting_structure": "a calculated one from the Alexandria database"}, "ground_state": {"method": "r²SCAN", "program": "our DFT code", "energy_above_hull_meV_per_atom": 60, "magnetic_order": "none"}, "run_times": {"this_property": ["Our DFT code, r²SCAN single point with Bader charges (8 atoms, 490 k-points): 13 s on 16 vCPUs (AMD EPYC)."]}}